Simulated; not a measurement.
{"formula": "SrHfVO5", "space_group": "C2/c", "property": "infrared spectrum", "method": {"name": "r²SCAN+U (U = 1 eV on V), from the harmonic vibrations at Γ and the Born charges, with those charges from Berry phases, and with the electronic permittivity in HSE06", "program": "dft", "known_error": "In our tests of r²SCAN on 200 measured infrared and Raman lines of 41 crystals, half of the frequencies were within 1.6% and nine in ten within 7%, soft ones worst, but no intensity was compared with a measurement; none of those tests was on a magnet."}, "notes": ["In our tests HSE06's electronic permittivity was 5% below the measured one in MnO, and 7 to 25% below PBEsol+U's in four oxides.", "By symmetry, the optical modes are 9Ag + 12Bg, seen in Raman spectra alone; and 11Au + 13Bu, seen in infrared spectra alone.", "Only a few kinds of bond are examined in naming a mode's motion, so it may also stretch others.", "The lines are at their harmonic, transverse frequencies. Stability away from Γ wasn't calculated. Intensities are areas, averaged over directions and for a mole of the formula as it's written. A relative one has the largest as 100, and is null where symmetry forbids the line. Brackets give the direction of the field that is absorbed. Only the main shares of the kinetic energy are given.", "The values leave out spin–orbit coupling.", "The remaining notes are on the crystal's structure and ground state.", "r²SCAN+U can choose the wrong magnetic order, or give one to a crystal that really has none.", "A U can give moments to a compound with one d electron that really has none, as it does the metal SrVO₃, and VO₂, whose ions really pair."], "caution": "Some of these results are doubtful; see the notes after them.", "values": {"infrared_active_lines": 24, "strongest_line_cm-1": 530, "its_intensity_km_per_mol": 2047, "total_intensity_km_per_mol": 9304, "highest_polar_longitudinal_frequency_cm-1": 838, "lines": [{"frequency_cm-1": 45, "symmetry": "Bg", "relative_intensity": null, "raman_active": true, "kinetic_energy": "Sr 84%"}, {"frequency_cm-1": 49, "symmetry": "Bu (⊥ b)", "relative_intensity": 4, "raman_active": false, "kinetic_energy": "Sr 69%, Hf 20%"}, {"frequency_cm-1": 91, "symmetry": "Bu (⊥ b)", "relative_intensity": 4, "raman_active": false, "kinetic_energy": "Hf 71%"}, {"frequency_cm-1": 93, "symmetry": "Bg", "relative_intensity": null, "raman_active": true, "kinetic_energy": "O 63%, V 27%"}, {"frequency_cm-1": 99, "symmetry": "Au (∥ b)", "relative_intensity": 0, "raman_active": false, "kinetic_energy": "Hf 74%, O 16%"}, {"frequency_cm-1": 132, "symmetry": "Ag", "relative_intensity": null, "raman_active": true, "kinetic_energy": "Sr 58%, O 28%"}, {"frequency_cm-1": 136, "symmetry": "Bg", "relative_intensity": null, "raman_active": true, "kinetic_energy": "Sr 77%"}, {"frequency_cm-1": 138, "symmetry": "Bu (⊥ b)", "relative_intensity": 18, "raman_active": false, "kinetic_energy": "O 61%, Sr 29%"}, {"frequency_cm-1": 149, "symmetry": "Bu (⊥ b)", "relative_intensity": 9, "raman_active": false, "kinetic_energy": "Hf 40%, O 21%, Sr 20%"}, {"frequency_cm-1": 168, "symmetry": "Au (∥ b)", "relative_intensity": 0, "raman_active": false, "kinetic_energy": "Hf 63%, Sr 28%"}, {"frequency_cm-1": 174, "symmetry": "Bu (⊥ b)", "relative_intensity": 20, "raman_active": false, "kinetic_energy": "O 42%, Hf 33%"}, {"frequency_cm-1": 175, "symmetry": "Bg", "relative_intensity": null, "raman_active": true, "kinetic_energy": "O 70%, Sr 21%", "motion": "turns VO₄ groups"}, {"frequency_cm-1": 198, "symmetry": "Bu (⊥ b)", "relative_intensity": 12, "raman_active": false, "kinetic_energy": "O 43%, V 36%"}, {"frequency_cm-1": 207, "symmetry": "Ag", "relative_intensity": null, "raman_active": true, "kinetic_energy": "O 42%, Sr 39%, V 20%"}, {"frequency_cm-1": 209, "symmetry": "Bg", "relative_intensity": null, "raman_active": true, "kinetic_energy": "V 50%, O 46%"}, {"frequency_cm-1": 211, "symmetry": "Bu (⊥ b)", "relative_intensity": 5, "raman_active": false, "kinetic_energy": "O 78%, Hf 15%", "motion": "turns VO₄ groups"}, {"frequency_cm-1": 216, "symmetry": "Au (∥ b)", "relative_intensity": 1, "raman_active": false, "kinetic_energy": "O 44%, Hf 41%"}, {"frequency_cm-1": 227, "symmetry": "Au (∥ b)", "relative_intensity": 27, "raman_active": false, "kinetic_energy": "O 44%, Sr 24%, Hf 24%"}, {"frequency_cm-1": 242, "symmetry": "Au (∥ b)", "relative_intensity": 0, "raman_active": false, "kinetic_energy": "O 56%, V 23%, Hf 21%"}, {"frequency_cm-1": 262, "symmetry": "Ag", "relative_intensity": null, "raman_active": true, "kinetic_energy": "O 82%, V 17%"}, {"frequency_cm-1": 268, "symmetry": "Bu (⊥ b)", "relative_intensity": 17, "raman_active": false, "kinetic_energy": "O 93%", "motion": "bends VO₄ groups"}, {"frequency_cm-1": 280, "symmetry": "Bg", "relative_intensity": null, "raman_active": true, "kinetic_energy": "O 75%, V 25%"}, {"frequency_cm-1": 323, "symmetry": "Ag", "relative_intensity": null, "raman_active": true, "kinetic_energy": "O 99%", "motion": "bends VO₄ groups"}, {"frequency_cm-1": 329, "symmetry": "Au (∥ b)", "relative_intensity": 18, "raman_active": false, "kinetic_energy": "O 97%", "motion": "bends VO₄ groups"}, {"frequency_cm-1": 333, "symmetry": "Bg", "relative_intensity": null, "raman_active": true, "kinetic_energy": "O 93%", "motion": "turns VO₄ groups"}, {"frequency_cm-1": 341, "symmetry": "Bu (⊥ b)", "relative_intensity": 9, "raman_active": false, "kinetic_energy": "O 81%, V 15%", "motion": "turns VO₄ groups"}, {"frequency_cm-1": 350, "symmetry": "Au (∥ b)", "relative_intensity": 11, "raman_active": false, "kinetic_energy": "O 84%", "motion": "bends VO₄ groups"}, {"frequency_cm-1": 388, "symmetry": "Au (∥ b)", "relative_intensity": 4, "raman_active": false, "kinetic_energy": "O 83%", "motion": "bends VO₄ groups"}, {"frequency_cm-1": 389, "symmetry": "Bg", "relative_intensity": null, "raman_active": true, "kinetic_energy": "O 87%", "motion": "bends VO₄ groups"}, {"frequency_cm-1": 391, "symmetry": "Ag", "relative_intensity": null, "raman_active": true, "kinetic_energy": "O 95%"}, {"frequency_cm-1": 394, "symmetry": "Bu (⊥ b)", "relative_intensity": 8, "raman_active": false, "kinetic_energy": "O 71%, V 25%", "motion": "bends VO₄ groups"}, {"frequency_cm-1": 419, "symmetry": "Ag", "relative_intensity": null, "raman_active": true, "kinetic_energy": "O 86%", "motion": "bends VO₄ groups"}, {"frequency_cm-1": 435, "symmetry": "Au (∥ b)", "relative_intensity": 9, "raman_active": false, "kinetic_energy": "O 83%"}, {"frequency_cm-1": 449, "symmetry": "Bg", "relative_intensity": null, "raman_active": true, "kinetic_energy": "O 83%, V 16%", "motion": "bends VO₄ groups"}, {"frequency_cm-1": 487, "symmetry": "Ag", "relative_intensity": null, "raman_active": true, "kinetic_energy": "O 96%"}, {"frequency_cm-1": 530, "symmetry": "Bu (⊥ b)", "relative_intensity": 100, "raman_active": false, "kinetic_energy": "O 88%", "motion": "stretches Hf–O"}, {"frequency_cm-1": 575, "symmetry": "Bu (⊥ b)", "relative_intensity": 54, "raman_active": false, "kinetic_energy": "O 82%, V 17%", "motion": "stretches V–O antisymmetrically"}, {"frequency_cm-1": 607, "symmetry": "Bg", "relative_intensity": null, "raman_active": true, "kinetic_energy": "O 82%, V 18%", "motion": "stretches V–O antisymmetrically"}, {"frequency_cm-1": 666, "symmetry": "Au (∥ b)", "relative_intensity": 80, "raman_active": false, "kinetic_energy": "O 66%, V 34%", "motion": "stretches V–O antisymmetrically"}, {"frequency_cm-1": 676, "symmetry": "Bu (⊥ b)", "relative_intensity": 42, "raman_active": false, "kinetic_energy": "O 75%, V 25%", "motion": "stretches V–O antisymmetrically"}, {"frequency_cm-1": 679, "symmetry": "Bg", "relative_intensity": null, "raman_active": true, "kinetic_energy": "O 84%, V 16%", "motion": "stretches V–O antisymmetrically"}, {"frequency_cm-1": 695, "symmetry": "Ag", "relative_intensity": null, "raman_active": true, "kinetic_energy": "O 71%, V 29%", "motion": "stretches V–O antisymmetrically"}, {"frequency_cm-1": 784, "symmetry": "Au (∥ b)", "relative_intensity": 0, "raman_active": false, "kinetic_energy": "O 99%", "motion": "stretches V–O symmetrically"}, {"frequency_cm-1": 816, "symmetry": "Ag", "relative_intensity": null, "raman_active": true, "kinetic_energy": "O 100%", "motion": "stretches V–O symmetrically"}, {"frequency_cm-1": 865, "symmetry": "Bg", "relative_intensity": null, "raman_active": true, "kinetic_energy": "O 92%", "motion": "stretches Hf–O"}]}, "structure": {"cell": {"a": 6.863, "b": 9.468, "c": 7.537, "beta": 112.28}, "sites": [["Sr", "4e", 0, 0.3279, 0.25], ["Hf", "4a", 0, 0, 0], ["V", "4e", 0, 0.6792, 0.25], ["O", "4e", 0, 0.0733, 0.25], ["O", "8f", 0.0953, 0.2053, 0.61], ["O", "8f", 0.1785, 0.4412, 0.915]], "relaxed_in": "r²SCAN+U (U = 1 eV on V)", "starting_structure": "a calculated one from the Alexandria database"}, "ground_state": {"method": "r²SCAN+U", "program": "dft", "energy_above_hull_meV_per_atom": 66, "magnetic_order": "ferromagnetic", "kind_of_order_is_decided_in_this_method": false}, "notes_on_the_results": {"notes": ["The second strongest line, at 666 cm⁻¹, is 80% as strong as the strongest, so a small error could make them change places.", "The Born charges, as means over directions and each element's atoms, are 2.56 for Sr, 5.90 for Hf, 4.08 for V and −2.51 for O. A line's dipole needn't follow from the mean Born charges, since their principal values run from −4.81 to −1.27 for O.", "The remaining notes are on the crystal's structure and ground state.", "The magnetic order is undecided, since the lowest states are too close to rank with confidence.", "The gap depends on the order: in r²SCAN+U and on the same k-points, another state, with opposed spins and no net moment, has a gap that is 0.31 eV wider."]}, "run_times": {"this_property": ["r²SCAN+U finite-difference Γ-point phonons with their ground state (16 atoms, 96 k-points, spin-polarised): 11 min on 16 vCPUs (Intel Xeon).", "r²SCAN+U single point with Berry-phase polarisation, 28 runs (16 atoms, 245 k-points, spin-polarised): 21 s to 2.4 min each on 16 vCPUs, summing to 31 min.", "HSE06 single point (16 atoms, 45 k-points, spin-polarised): 7.0 min on 16 vCPUs (Intel Xeon).", "HSE06 DFPT permittivity and Born charges with their ground state (16 atoms, 45 k-points, further k-points of its own for the field's response, spin-polarised): 14 min on 32 vCPUs (Intel Xeon).", "Together these used 20 vCPU-hours."]}}